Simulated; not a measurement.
{"formula": "SeS", "space_group": "C2", "property": "Seebeck coefficient against doping and temperature", "of": {"carriers": "electrons"}, "method": {"name": "Boltzmann equation at a constant relaxation time, on HSE06's bands with spin–orbit coupling, as our own script fitted them to its levels and r²SCAN's", "program": "The DFT code and BoltzTraP2 26.3.1", "known_error": "In our only tests with gaps over 1 eV in r²SCAN, on three oxides and TiCoSb, whose gaps reach 2.2 eV, it fell short of all 14 measured coefficients, typically by a third."}, "notes": ["BoltzTraP2 interpolated the bands from 632 k-points that symmetry leaves distinct, and misses further points near the edges by about 1 meV.", "Each mass is that of one parabolic band with as many electrons and the same conductivity or Seebeck coefficient.", "The values without an axis are for grains of all orientations side by side. In so low a symmetry the axes are the conductivity's principal ones, which are found anew at each doping and temperature.", "While one sign of carrier conducts, the coefficient depends on how the relaxation time changes with energy, and not on its length. The second set of values has scattering in proportion to the density of states, which in doped crystals missed measurements by more, nearly always falling short, and sometimes had the wrong sign.", "Doping only moves the Fermi level in the static crystal's bands, which is crude at 10²¹ per cm³. Phonon drag and polarons are left out, and whether the crystal can be so doped or so heated isn't calculated.", "The remaining notes are on the crystal's structure and ground state.", "The gap in r²SCAN+rVV10 is typically 20 to 30% too narrow, by our tests."], "caution": "Some of these results are doubtful; see the notes after them.", "values": {"net_doping_per_cm3": [1e+18, 1e+19, 1e+20, 1e+21], "seebeck_coefficient_microvolt_per_K": {"300 K": [-606, -409, -221, -70], "600 K": [-700, -502, -306, -130], "900 K": [-754, -556, -359, -175]}, "seebeck_coefficient_with_scattering_by_density_of_states_microvolt_per_K": {"300 K": [-506, -312, -152, -52], "600 K": [-635, -438, -249, -93], "900 K": [-698, -500, -305, -131]}, "seebeck_coefficient_by_axis_microvolt_per_K": {"best conducting": {"300 K": [-604, -407, -220, -70], "600 K": [-698, -500, -305, -129], "900 K": [-753, -554, -358, -174]}, "second": {"300 K": [-583, -387, -203, -72], "600 K": [-712, -514, -317, -132], "900 K": [-760, -561, -364, -174]}, "third": {"300 K": [-639, -440, -243, -67], "600 K": [-689, -491, -297, -132], "900 K": [-753, -555, -359, -182]}}, "conductivity_over_relaxation_time_1e18_per_ohm_m_s": {"300 K": [0.032, 0.32, 3.1, 27], "600 K": [0.029, 0.29, 2.8, 26], "900 K": [0.027, 0.27, 2.7, 26]}, "conductivity_over_relaxation_time_by_axis_1e18_per_ohm_m_s": {"best conducting": {"300 K": [0.056, 0.56, 5.4, 47], "600 K": [0.05, 0.5, 4.9, 45], "900 K": [0.046, 0.46, 4.6, 44]}, "second": {"300 K": [0.022, 0.22, 2.0, 20], "600 K": [0.019, 0.19, 1.9, 19], "900 K": [0.019, 0.19, 1.9, 18]}, "third": {"300 K": [0.018, 0.18, 1.9, 15], "600 K": [0.017, 0.17, 1.7, 15], "900 K": [0.016, 0.16, 1.5, 15]}}, "fermi_level_above_the_conduction_band_bottom_eV": {"300 K": [-0.11, -0.05, 0.02, 0.14], "600 K": [-0.28, -0.16, -0.04, 0.13], "900 K": [-0.48, -0.3, -0.12, 0.1]}, "conductivity_mass_in_electron_masses": {"300 K": [0.88, 0.89, 0.91, 1.0], "600 K": [0.98, 0.98, 0.99, 1.1], "900 K": [1.0, 1.0, 1.1, 1.1]}, "seebeck_mass_in_electron_masses": {"300 K": [2.4, 2.4, 2.5, 2.4], "600 K": [2.5, 2.5, 2.5, 2.5], "900 K": [2.5, 2.5, 2.5, 2.6]}, "highest_power_factor_over_relaxation_time_1e10_W_per_m_K2_s": {"300 K": 18, "600 K": 45, "900 K": 78}, "doping_at_that_power_factor_per_cm3": {"300 K": 3e+20, "600 K": 9e+20, "900 K": 1e+21}, "seebeck_coefficient_at_that_power_factor_microvolt_per_K": {"300 K": -145, "600 K": -140, "900 K": -175}, "gap_of_these_bands_eV": 2.36}, "structure": {"cell": {"a": 5.407, "b": 8.288, "c": 4.858, "beta": 94.71}, "sites": [["Se", "4c", 0.1917, 0, 0.4232], ["S", "4c", 0.171, 0.7974, 0.0883]], "relaxed_in": "r²SCAN+rVV10", "starting_structure": "a calculated one from the Alexandria database"}, "ground_state": {"method": "r²SCAN+rVV10", "program": "dft", "energy_above_hull_meV_per_atom": 46, "magnetic_order": "none"}, "notes_on_the_results": {"notes": ["The bands are r²SCAN's, corrected by a fit to HSE06's own levels at 70 k-points. Near the edges the fit misses a point that is left out of it by about 3 meV, on average.", "The bands have a gap of 2.36 eV, against a gap of 1.71 eV in r²SCAN with spin–orbit coupling.", "Within 0.3 eV of their bottom, the conduction bands have minima at a point near k = (0.19, 0, 0) (2 valleys, in one spin–orbit branch), at the zone-boundary point k = (0.5, 0.5, 0) (2 valleys, 0.03 eV higher), at Γ (one valley, 0.20 eV higher), at a point near k = (0.44, 0.37, −0.02) (4 valleys, in one spin–orbit branch, 0.25 eV higher) and further off at other points. Here k is in the reciprocal axes of the conventional cell. Valleys with a barrier of under 15 meV between them count as one. Where the coupling parts the spins, a valley that is named for a point may lie beside it.", "The highest power factor is sought among the dopings of 10¹⁷ to 10²¹ per cm³ that give the coefficient the carriers' own sign, and leave the Fermi level within 0.5 eV of the gap. At 900 K it is still rising at one of those limits."]}, "run_times": {"this_property": ["r²SCAN single point, 2 runs (4 atoms): 8 s (96 k-points) and 10 s (360 k-points) on 4 vCPUs (AMD EPYC).", "r²SCAN single point with band energies, 4 runs (4 atoms, 96 k-points): from 8 s (bands at 25 k-points) to 17 s (bands at 178 k-points) on 4 vCPUs (AMD EPYC), summing to 45 s.", "r²SCAN+SOC single point with band energies, 4 runs (4 atoms, 96 k-points): from 11 s (bands at 146 k-points) to 21 s (bands at 264 k-points) on 16 vCPUs (AMD EPYC), summing to 61 s.", "r²SCAN+SOC single point with band energies, 3 runs (4 atoms, 96 k-points): from 12 s (bands at 4 k-points) to 20 s (bands at 22 k-points) on 4 vCPUs (AMD EPYC), summing to 48 s.", "Gaussian-process model of a hybrid's correction to the bands, 3 runs: 4 to 5 s each on 4 vCPUs (AMD EPYC), summing to 13 s.", "HSE06+SOC single point with band energies, 2 runs (4 atoms, 60 k-points, light settings): 39 s (bands at 20 k-points) and 53 s (bands at 28 k-points) on 16 vCPUs (AMD EPYC).", "BoltzTraP2, band interpolation and Boltzmann transport (4 atoms, 10 bands, 632 irreducible k-points): 15 s on 4 vCPUs (AMD EPYC).", "BoltzTraP2, band interpolation and search for valleys (4 atoms, 10 bands, 632 irreducible k-points): 9 s on 4 vCPUs (AMD EPYC).", "Together these used 51 vCPU-minutes."]}}